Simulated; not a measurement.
{"formula": "Li5Sn2", "space_group": "R-3m", "property": "shifts of the vibrations at Γ with pressure", "method": {"name": "harmonic modes at Γ, from force constants by perturbation theory in r²SCAN, in cells with 2% less and more volume, with the shape and atoms relaxed", "program": "The DFT code, with our own scripts for the modes and their slopes", "known_error": "In our only test on a metal, Sb, the slope was nearly twice the measured one, while in 14 insulators without moments, half of 62 measured slopes, all under 10 cm⁻¹ per GPa, were met within 0.4."}, "notes": ["A Grüneisen parameter is −d ln ν/d ln V, and a slope is that times the frequency over the bulk modulus, both at zero pressure and 0 K.", "In our tests, two codes' Grüneisen parameters differed by up to 0.15 for lines above 170 cm⁻¹, and mostly by up to 0.4 for those from 90 to 150, and none under 90 was compared. For a line near 90 cm⁻¹ that pressure softens fast, they were −5.9 and −4.4.", "In our tests on 20 non-magnetic metals in r²SCAN, 1.5 times the k-points along each axis changed the highest line's Grüneisen parameter by 3% or less in 18, and by 10 and 14% in the other two.", "The k-points can move a metal's low modes far: in our tests a denser mesh raised one by half in one metal, and made a large imaginary one real in another.", "The values leave out spin–orbit coupling."], "caution": "Some of these results are doubtful; see the notes after them.", "structure": {"cell": {"a": 4.713, "c": 19.692}, "sites": [["Li", "3a", 0, 0, 0], ["Li", "6c", 0, 0, 0.1455], ["Li", "6c", 0, 0, 0.2865], ["Sn", "6c", 0, 0, 0.4269]], "relaxed_in": "r²SCAN", "starting_structure": "a measured one from the Crystallography Open Database"}, "values": {"highest_mode_slope_cm-1_per_GPa": 13.0, "highest_mode_gruneisen_parameter": 1.09, "least_gruneisen_parameter_of_modes_from_50_cm-1": 0.9, "modes": [{"frequency_cm-1": 60, "symmetry": "Eg", "allowed_in": "Raman", "gruneisen_parameter": 1.4, "slope_cm-1_per_GPa": 2.6, "kinetic_energy_and_motion": "Sn 96%"}, {"frequency_cm-1": 158, "symmetry": "A1g", "allowed_in": "Raman", "gruneisen_parameter": 0.9, "slope_cm-1_per_GPa": 4.3, "kinetic_energy_and_motion": "Sn 97%"}, {"frequency_cm-1": 160, "symmetry": "A2u", "allowed_in": "infrared", "gruneisen_parameter": 2.2, "slope_cm-1_per_GPa": 11.4, "kinetic_energy_and_motion": "Li 90%"}, {"frequency_cm-1": 183, "symmetry": "Eu", "allowed_in": "infrared", "gruneisen_parameter": 2.06, "slope_cm-1_per_GPa": 12.0, "kinetic_energy_and_motion": "Li 96%"}, {"frequency_cm-1": 247, "symmetry": "Eu", "allowed_in": "infrared", "gruneisen_parameter": 1.52, "slope_cm-1_per_GPa": 11.9, "kinetic_energy_and_motion": "Li 93%"}, {"frequency_cm-1": 247, "symmetry": "A1g", "allowed_in": "Raman", "gruneisen_parameter": 1.05, "slope_cm-1_per_GPa": 8.2, "kinetic_energy_and_motion": "Li 98%"}, {"frequency_cm-1": 290, "symmetry": "A2u", "allowed_in": "infrared", "gruneisen_parameter": 0.99, "slope_cm-1_per_GPa": 9.1, "kinetic_energy_and_motion": "Li 98%"}, {"frequency_cm-1": 320, "symmetry": "Eg", "allowed_in": "Raman", "gruneisen_parameter": 1.34, "slope_cm-1_per_GPa": 13.6, "kinetic_energy_and_motion": "Li 97%"}, {"frequency_cm-1": 341, "symmetry": "Eu", "allowed_in": "infrared", "gruneisen_parameter": 1.25, "slope_cm-1_per_GPa": 13.5, "kinetic_energy_and_motion": "Li 99%"}, {"frequency_cm-1": 344, "symmetry": "Eg", "allowed_in": "Raman", "gruneisen_parameter": 1.32, "slope_cm-1_per_GPa": 14.4, "kinetic_energy_and_motion": "Li 99%"}, {"frequency_cm-1": 360, "symmetry": "A1g", "allowed_in": "Raman", "gruneisen_parameter": 1.3, "slope_cm-1_per_GPa": 14.8, "kinetic_energy_and_motion": "Li 99%"}, {"frequency_cm-1": 374, "symmetry": "A2u", "allowed_in": "infrared", "gruneisen_parameter": 1.09, "slope_cm-1_per_GPa": 13.0, "kinetic_energy_and_motion": "Li 99%"}], "bulk_modulus_GPa": 31, "percent_change_of_axes_for_1_percent_of_volume": {"a": 0.35, "c": 0.29}}, "ground_state": {"method": "r²SCAN", "program": "dft", "energy_above_hull_meV_per_atom": 0, "magnetic_order": "none"}, "notes_on_the_results": {"notes": ["If it's really a metal, free electrons largely hide the infrared lines.", "A separate calculation of its harmonic spectrum, by frozen waves, found no imaginary mode at its own wavevectors."]}, "run_times": {"this_property": ["r²SCAN relaxation in a fixed cell, 7 runs (7 atoms, 864 k-points): from 4 s (1 step) to 16 s (4 steps) on 16 vCPUs, summing to 71 s.", "r²SCAN DFPT Γ-point phonons with their ground state, 3 runs (7 atoms, 864 k-points): 2.9 to 3.4 min each on 16 vCPUs (Intel Xeon), summing to 9.6 min.", "Together these used 2.9 vCPU-hours."]}}